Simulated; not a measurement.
{"formula": "Ba3Al2MoO8", "space_group": "P-3m1", "property": "refractive index and optical absorption", "method": {"name": "r²SCAN+U by independent particles, moved to HSE06's gap, without excitons, local fields, phonons or spin–orbit coupling", "program": "dft", "known_error": "We have no test on magnets, and in our tests on 54 other crystals with direct gaps over 1.2 eV, it missed the refractive index measured below the gap by 3% on average."}, "notes": ["In a magnet one shift for all transitions is crude, and those within an ion's own shell, which colour many such crystals, are missing.", "The onsets share the error of HSE06's gap. In our one test on a magnet of a 4d or 5d metal HSE06's gap was about 2 eV wider than the measured one, and in 44 magnetic insulators of 3d metals it missed by 0.7 eV on average.", "The remaining notes are on the crystal's structure and ground state.", "The gap in r²SCAN+U may be too narrow, but a U on Mo or W can also open a gap in a crystal that is really a metal.", "r²SCAN+U can choose the wrong magnetic order, or give one to a crystal that really has none."], "caution": "Some of these results are doubtful; see the notes after them.", "values": {"refractive_index_at_long_wavelengths": 1.99, "electronic_permittivity": 3.98, "refractive_index_at_589_nm": 2.0, "refractive_index_at_589_nm_by_polarisation": {"across c": 1.95, "along c": 2.09}, "birefringence_at_long_wavelengths": 0.037, "birefringence_at_589_nm": 0.243, "abbe_number": null, "onset_of_direct_absorption_at_1_per_μm_eV": 1.95, "onset_above_band_gap_eV": 0.26, "onset_of_direct_absorption_at_10_per_μm_eV": 4.6, "direct_absorption_at_589_nm_per_μm": 1.7, "efficiency_of_an_ideal_solar_cell_0.5_μm_thick_by_direct_absorption_percent": 13.5}, "structure": {"cell": {"a": 5.675, "c": 7.39}, "sites": [["Ba", "1a", 0, 0, 0], ["Ba", "2d", "1/3", "2/3", 0.323], ["Al", "2d", "1/3", "2/3", 0.7649], ["Mo", "1b", 0, 0, 0.5], ["O", "2d", "1/3", "2/3", 0.9946], ["O", "6i", 0.1665, 0.8335, 0.668]], "relaxed_in": "r²SCAN+U (U = 2.7 eV on Mo)", "starting_structure": "a calculated one from the Alexandria database"}, "ground_state": {"method": "r²SCAN+U", "program": "dft", "energy_above_hull_meV_per_atom": 81, "magnetic_order": "antiferromagnetic"}, "notes_on_the_results": {"notes": ["Every transition is moved up by 0.33 eV, which makes the least direct gap 1.82 eV, as in HSE06. The band gap in HSE06 is 1.69 eV, and without phonons nothing is absorbed between the two.", "The transition across r²SCAN+U's least direct gap is forbidden or nearly so: its Kane energy 2|p|²/m is under 0.01 eV. No transition at that point up to 3.0 eV higher has a mean Kane energy of 1 eV.", "Some polarisation reaches 1 per μm at 1.94 eV, but from 2.18 to 2.42 eV none does, and only at 2.50 eV do they all. By axis, it is first reached at 1.94 eV across c and 2.50 eV along c. In between, the strongest absorption falls back to 0.00 per μm, at 2.33 eV.", "Up to 9 eV, the mean ε₂, smoothed by 0.1 eV, has peaks of 0.30 at 2.0 eV, 0.82 at 3.7 eV, 1.1 at 4.7 eV and 3.5 at 7.1 eV.", "Light of 589 nm lies above the direct gap, so the index there is the real part of a complex one, which we haven't tested and which can change fast with the wavelength. The mean index doesn't rise from 656 nm to 486, where it is 2.10 and 2.08, so it has no Abbe number.", "Sunlight (AM1.5G) offers 22.8 mA/cm² above the band gap of 1.69 eV, of which a film 500 nm thick on a mirror, with no reflection at its front, absorbs 10.7 by direct transitions. With only the radiative loss of a perfect absorber with that gap, a film's efficiency would be 13.5%.", "The order of its spins splits polarisations that the given structure makes alike, so the spread of the onsets is unsure, and the birefringence may owe something to that order.", "A weaker band lies below the main absorption, and the onset at 1 per μm may be either's.", "HSE06 can hold up moments and open a false gap in a compound of a 4d or 5d metal that is really a metal, as many ruthenates and molybdates are."]}, "run_times": {"this_property": ["HSE06 single point with band energies (28 atoms, 30 k-points, bands at 7 k-points, spin-polarised): 2.5 min on 16 vCPUs (AMD EPYC).", "HSE06 single point with band energies (28 atoms, 30 k-points, bands at 7 k-points, spin-polarised): 66 s on 32 vCPUs (AMD EPYC).", "PBEsol+U single point, 2 runs (28 atoms, 9 k-points, spin-polarised): 10 to 12 s each on 4 vCPUs (AMD EPYC).", "PBEsol+U search for the lowest filling of the orbitals (28 atoms, 9 k-points, spin-polarised, light settings): 70 s on 4 vCPUs (AMD EPYC).", "r²SCAN+U single point with independent-particle optics (28 atoms, 144 k-points, 225 bands, k·p interpolation between the k-points, spin-polarised): 77 s on 16 vCPUs (AMD EPYC).", "r²SCAN+U single point with independent-particle optics (28 atoms, 144 k-points, 1 k-point for the optics, 77 empty bands, spin-polarised): 48 s on 16 vCPUs (AMD EPYC).", "Together these used 1.9 vCPU-hours."]}}